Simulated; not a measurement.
{"formula": "La3AgAu", "space_group": "Cmcm", "property": "Bader charges", "method": {"name": "r²SCAN, with Bader's analysis of the density", "program": "our DFT code", "known_error": "In our tests on over 100 crystals, our DFT code's and VASP's mean charges of an element differed by 0.01 e in the median, and by about 0.3 e at most, in perchlorates, where our DFT code's match a calculation with all the electrons."}, "notes": ["Sites are numbered by element in the order of the structure's list, and are given only where an element's atoms differ by 0.05 e or more.", "A Bader charge is not an oxidation state: in a salt it's usually smaller, and in an alloy it also counts how the atoms share the space.", "Our own script averages the atoms' charges, and gives any maximum of the density on a bond between two like atoms of a non-metal or metalloid to those atoms.", "Electrons between the atoms, as in an electride, count as an atom's unless the density has a maximum there.", "The values leave out spin–orbit coupling.", "The remaining notes are on the crystal's structure and ground state.", "r²SCAN can give a metal moments that are too large, or that the real one lacks, and can choose the wrong order."], "values": {"mean_charges_e": {"La": 1.01, "Ag": -1.29, "Au": -1.73}, "charges_of_unlike_sites_e": {"La1": 0.8, "La2": 1.42, "La3": 0.82}, "mean_basin_volumes_Å3": {"La": 28.1, "Ag": 30.1, "Au": 33.8}}, "structure": {"cell": {"a": 5.4, "b": 20.344, "c": 5.405}, "sites": [["La", "4c", 0, 0.0679, 0.25], ["La", "4c", 0, 0.2494, 0.25], ["La", "4c", 0, 0.4314, 0.25], ["Ag", "4c", 0, 0.8447, 0.25], ["Au", "4c", 0, 0.6564, 0.25]], "relaxed_in": "r²SCAN", "starting_structure": "a calculated one from the Alexandria database"}, "ground_state": {"method": "r²SCAN", "program": "our DFT code", "energy_above_hull_meV_per_atom": 41, "magnetic_order": "antiferromagnetic"}, "run_times": {"this_property": ["Our DFT code, r²SCAN single point with Bader charges (20 atoms, 160 k-points, spin-polarised): 99 s on 16 vCPUs (AMD EPYC)."]}}